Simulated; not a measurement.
{"formula": "KPtUS3", "space_group": "Cmcm", "property": "electric field gradients and quadrupole couplings", "method": {"name": "r²SCAN", "program": "dft", "known_error": "In our tests on 74 crystals, none a known magnet or with a U, 83 quadrupole couplings lay typically 10% from the measured ones, but small ones can be far off, and in four salts with nearly degenerate d orbitals Fe's Mössbauer splittings were mostly 1.6 to 3 times too large."}, "notes": ["The gradients are for atoms at rest. Vzz is the tensor's principal value of largest size. A coupling is the size of eQVzz/h, for the isotope's tabulated quadrupole moment Q (Stone, IAEA, INDC(NDS)-0833, 2021). A site's number counts its element's sites in the structure's order.", "Spin–orbit coupling is left out, which can move the gradients at and beside Pt and U. In our tests it moved some heavy elements' by next to nothing, and Bi's in Bi₂Se₃ by over half.", "The gradients are those of the magnetic state, whose order, uneven filling of the orbitals or slight distortion can give a site a gradient or an asymmetry that the structure's symmetry forbids. Where it makes a site's atoms differ, the largest is given. An NQR line leaves out the hyperfine field of that order, which would split it.", "The remaining notes are on the crystal's structure and ground state.", "A partly filled 5f shell has several states in r²SCAN, and a calculation can end in one that is up to 0.1 eV per atom above the lowest, with another gap and another ranking of the magnetic orders.", "The ground state's moments on uranium are the spins alone, without the orbital moments that spin–orbit coupling brings. The real moments on uranium, and their order, may be quite different, or they may vanish.", "r²SCAN puts the filled 5f levels of uranium too high and the empty ones too low, which can close a gap.", "r²SCAN can give a metal moments that are too large, or that the real one lacks, and can choose the wrong order."], "caution": "Some of these results are doubtful; see the notes after them.", "values": {"sites": {"K": {"Vzz_1e21_V_per_m2": 0.75, "asymmetry": 0.67, "Vzz_axis": "along a", "isotope": "39K", "quadrupole_coupling_size_MHz": 1.1, "highest_NQR_line_MHz": 0.589}, "Pt": {"Vzz_1e21_V_per_m2": null}, "U": {"Vzz_1e21_V_per_m2": null}, "S1": {"Vzz_1e21_V_per_m2": 9.82, "asymmetry": 0.78, "isotope": "33S", "quadrupole_coupling_size_MHz": 16.5, "highest_NQR_line_MHz": 9.04}, "S2": {"Vzz_1e21_V_per_m2": 8.58, "asymmetry": 0.09, "isotope": "33S", "quadrupole_coupling_size_MHz": 14.4, "highest_NQR_line_MHz": 7.21}}}, "structure": {"cell": {"a": 3.908, "b": 14.187, "c": 10.222}, "sites": [["K", "4c", 0, 0.2539, 0.25], ["Pt", "4c", 0, 0.533, 0.25], ["U", "4a", 0, 0, 0], ["S", "4c", 0, 0.9361, 0.25], ["S", "8f", 0, 0.3725, 0.553]], "relaxed_in": "r²SCAN", "starting_structure": "a calculated one from the Open Quantum Materials Database"}, "ground_state": {"method": "r²SCAN", "program": "dft", "energy_above_hull_meV_per_atom": 51, "magnetic_order": "antiferromagnetic", "kind_of_order_is_decided_in_this_method": false}, "notes_on_the_results": {"notes": ["In 10²¹ V/m², Vzz comes out as −11.5 (asymmetry 0.13) at Pt. That isn't given as a value, since it's what is left of large parts that cancel, on which our codes have disagreed.", "In 10²¹ V/m², Vzz comes out as −7.54 (asymmetry 0.18) at U. That isn't given as a value, since the f shell may be partly filled, and this calculation can't be relied on for which of its orbitals are filled.", "At S1 and S2, a coarser mesh of k-points may change the gradient by up to a quarter, or by 0.04 × 10²¹ V/m² where it is small.", "The remaining notes are on the crystal's structure and ground state.", "The magnetic order is undecided, since the lowest states are too close to rank with confidence."]}, "run_times": {"this_property": ["r²SCAN single point with electric field gradients, 2 runs (24 atoms, spin-polarised): 2.2 min (168 k-points) and 4.5 min (360 k-points) on 16 vCPUs (Intel Xeon)."]}}